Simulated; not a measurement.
{"formula": "Sr6CaSn(BO3)6", "space_group": "R-3", "property": "quasiparticle band gap", "method": {"name": "G₀W₀ from r²SCAN, without phonons or spin–orbit coupling, but for the values that name the coupling", "program": "dft", "known_error": "In our tests on 11 crystals to which it gave over 7 eV, G₀W₀ from r²SCAN missed the measured band gap by 0.45 eV on average and by up to 0.9, and was too wide in all five oxides and too narrow in three of four fluorides."}, "notes": ["For the gap with spin–orbit coupling, each band edge is moved as the coupling moves it in r²SCAN.", "Excitons absorb light below this gap: by some tens of meV in a covalent semiconductor, by up to several tenths of an eV in an oxide, and by 1 to 4 eV where molecular ions or separate groups, such as NO₂⁻ or VO₄³⁻, hold them.", "The DFT code gives the quasiparticle levels, and our own scripts extrapolate them in plane waves and k-points and interpolate them onto a denser mesh of k-points.", "Coordinates of k are in the reciprocal axes of the conventional cell."], "values": {"band_gap_eV": 7.07, "gap_type": "indirect", "valence_top_at": "zone-boundary point k = (0.5, 0, 0.5)", "conduction_bottom_at": "Γ", "least_direct_gap_eV": 7.15, "least_direct_gap_at": "Γ", "numerical_error_eV": 0.07, "quasiparticle_weight_at_valence_top": 0.79, "quasiparticle_weight_at_conduction_bottom": 0.85, "gap_between_the_same_states_in_r²SCAN_eV": 4.75, "gap_between_the_same_states_with_bare_exchange_eV": 14.6, "band_gap_with_spin_orbit_eV": 7.08, "least_direct_gap_with_spin_orbit_eV": 7.16}, "structure": {"cell": {"a": 12.309, "c": 9.203}, "sites": [["Sr", "18f", 0.034, 0.466, 0.3078], ["Ca", "3a", 0, 0, 0], ["Sn", "3b", 0, 0, 0.5], ["B", "18f", 0.0575, 0.1929, 0.2402], ["O", "18f", 0.0091, 0.2636, 0.188], ["O", "18f", 0.031, 0.8675, 0.1598], ["O", "18f", 0.0362, 0.1587, 0.388]], "relaxed_in": "r²SCAN", "starting_structure": "a calculated one from the Materials Cloud three-dimensional crystals database, as copied in the data set Massive Atomic Diversity"}, "ground_state": {"method": "r²SCAN", "program": "dft", "energy_above_hull_meV_per_atom": 0, "band_gap_eV": 4.75, "band_gap_with_spin_orbit_eV": 4.75, "magnetic_order": "none"}, "notes_on_the_results": {"notes": ["On 16 k-points, with the screening and the empty bands cut off at 100 eV, G₀W₀'s gap is an unconverged 6.73 eV. Extrapolating the mesh, from 8 and 16 points, changes that by −0.01 eV. Extrapolating the basis, by runs with harder PAW files and cutoffs of up to 260 eV on a coarser mesh, and by a remainder that is fitted to higher cutoffs in small cells, changes it by +0.36 eV. The numerical error is about ±0.07 eV, mostly from the basis.", "Spin–orbit coupling changes r²SCAN's gap by under 0.02 eV."]}, "run_times": {"this_property": ["G₀W₀@r²SCAN quasiparticle energies with their ground state, 3 runs (32 atoms): from 20 s (2×2×2 k-mesh, 1,019 bands, 100 eV screening cutoff) to 63 s (16 k-points, 1,019 bands, 100 eV screening cutoff) on 16 vCPUs, summing to 2.2 min.", "G₀W₀@r²SCAN quasiparticle energies with their ground state, 3 runs (32 atoms, 1 k-point): from 11 s (1,019 bands, 100 eV screening cutoff) to 44 s (2,046 bands, 165 eV screening cutoff) on 4 vCPUs (AMD EPYC), summing to 81 s.", "r²SCAN single point with band energies, 2 runs (32 atoms, 3×3×3 k-mesh, bands at 2 k-points): 9 to 12 s each on 4 vCPUs (Intel Xeon Platinum 8488C).", "r²SCAN+SOC single point with band energies (32 atoms, 3×3×3 k-mesh, with a search for the band edges over many further k-points): 46 s on 16 vCPUs (AMD EPYC).", "Together these used 54 vCPU-minutes."]}}